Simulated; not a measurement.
{"formula": "Sc4RhAgGa2", "space_group": "R-3m", "property": "Bader charges", "method": {"name": "r²SCAN, with Bader's analysis of the density", "program": "our DFT code", "known_error": "In our tests on over 100 crystals, our DFT code's and VASP's mean charges of an element differed by 0.01 e in the median, and by about 0.3 e at most, in perchlorates, where our DFT code's match a calculation with all the electrons."}, "notes": ["A Bader charge is not an oxidation state: in a salt it's usually smaller, and in an alloy it also counts how the atoms share the space.", "Our own script averages the atoms' charges, and gives any maximum of the density on a bond between two like atoms of a non-metal or metalloid to those atoms.", "Electrons between the atoms, as in an electride, count as an atom's unless the density has a maximum there."], "structure": {"cell": {"a": 4.717, "c": 23.06}, "sites": [["Sc", "6c", 0, 0, 0.1202], ["Sc", "6c", 0, 0, 0.3715], ["Rh", "3a", 0, 0, 0], ["Ag", "3b", 0, 0, 0.5], ["Ga", "6c", 0, 0, 0.2468]], "relaxed_in": "r²SCAN", "starting_structure": "a calculated one from the Alexandria database"}, "values": {"mean_charges_e": {"Sc": 1.51, "Rh": -2.02, "Ag": -1.32, "Ga": -1.35}, "mean_basin_volumes_Å3": {"Sc": 11.5, "Rh": 27.6, "Ag": 25.3, "Ga": 24.6}}, "ground_state": {"method": "r²SCAN", "program": "our DFT code", "energy_above_hull_meV_per_atom": 39, "magnetic_order": "none"}, "run_times": {"this_property": ["Our DFT code, r²SCAN single point with Bader charges (8 atoms, 784 k-points): 23 s on 4 vCPUs (AMD EPYC)."]}}